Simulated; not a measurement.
{"formula": "LiNp2MoO8", "space_group": "Cmmm", "property": "band gap", "method": {"name": "HSE06, without phonons or spin–orbit coupling", "program": "dft", "known_error": "We have no test on such magnets, and in our tests on four magnetic dioxides of actinides HSE06 missed the measured gap by 0.3 eV on average."}, "notes": ["Whether the gap is direct is judged in the zone of the magnetic cell, which is twice as large as the crystal's primitive cell and folds its bands.", "HSE06 with spin–orbit coupling isn't set up here for magnets.", "Spin–orbit coupling, which is left out, splits a partly filled f shell, and may change this gap markedly.", "The remaining notes are on the crystal's structure and ground state.", "A partly filled 5f shell has several states in r²SCAN, and a calculation can end in one that is up to 0.1 eV per atom above the lowest, with another gap and another ranking of the magnetic orders.", "The ground state's moments on neptunium are the spins alone, without the orbital moments that spin–orbit coupling brings. The real moments on neptunium, and their order, may be quite different, or they may vanish.", "r²SCAN puts the filled 5f levels of neptunium too high and the empty ones too low, so the real gap may be much wider than r²SCAN's, as it was by 1.5 to 2 eV in our tests of three dioxides.", "The ground state's two gaps alone don't show whether spin–orbit coupling has inverted the bands.", "r²SCAN can choose the wrong magnetic order, or give one to a crystal that really has none."], "caution": "The crystal's structure or ground state is in some doubt; see the notes after the results.", "values": {"band_gap_eV": 1.16, "gap_type": "direct", "least_direct_gap_eV": 1.16, "band_gap_with_spin_orbit_eV": null}, "structure": {"cell": {"a": 6.954, "b": 6.692, "c": 6.878}, "sites": [["Li", "2a", 0, 0, 0], ["Np", "4l", 0, 0.5, 0.2459], ["Mo", "2d", 0, 0, 0.5], ["O", "4i", 0, 0.3074, 0], ["O", "4j", 0, 0.2949, 0.5], ["O", "8o", 0.1859, 0, 0.2988]], "relaxed_in": "r²SCAN", "starting_structure": "a calculated one from the Alexandria database"}, "ground_state": {"method": "r²SCAN", "program": "dft", "energy_above_hull_meV_per_atom": 159, "band_gap_eV": 0.22, "band_gap_with_spin_orbit_eV": 0.14, "magnetic_order": "antiferromagnetic", "kind_of_order_is_decided_in_this_method": false}, "notes_on_the_results": {"notes": ["The remaining notes are on the crystal's structure and ground state.", "A run with spin–orbit coupling can settle in several states, so it was started both afresh and from the saved density of a run without the coupling. The start from the density gives the values with the coupling, since it ended 110 meV per Np atom below the fresh start, which had a gap of 0.08 eV. These starts can't rule out a still lower state. Each run that read the density was on the DFT code, and its time includes a repeat of the run that saved it.", "The magnetic order is undecided, since the states that were compared may fill their orbitals differently."]}, "run_times": {"this_property": ["HSE06 single point with band energies, 2 runs (24 atoms, 30 k-points, bands at 8 k-points, spin-polarised): 17 to 20 min each on 16 vCPUs (Intel Xeon).", "PBEsol+U single point, 2 runs (24 atoms, 12 k-points, spin-polarised): 23 to 67 s each on 4 vCPUs (Intel Xeon).", "PBEsol+U single point (24 atoms, 12 k-points, spin-polarised): 4.9 min on 16 vCPUs (Intel Xeon).", "PBEsol+U search for the lowest filling of the orbitals (24 atoms, 12 k-points, spin-polarised, light settings): 3.8 min on 4 vCPUs (Intel Xeon).", "Together these used 11 vCPU-hours."]}}